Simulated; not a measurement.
{"material": "amorphous As₂₀Te₆₀S₁₃Se₇", "nominal_atomic_percent": {"As": 20.0, "S": 13.0, "Se": 7.0, "Te": 60.0}, "how_its_cells_were_made": "A learned potential (a NEP) cooled 6 melts of about 100 atoms (starting temperature 1200 K) at 0.7 K/ps, under 0.3 GPa, and another, PET-MAD, annealed them. VASP, in r²SCAN+rVV10 without spin, then relaxed each glass's atoms and volume at 0 K. The melts were cooled under a load, which was chosen to bring six trial glasses near their measured densities. So fast a quench leaves more disorder than a real glass has, and the composition may really crystallise or unmix.", "cells": 6, "density": {"method": "The volume that VASP's r²SCAN+rVV10 gave after the learned potential's quench.", "known_error": "It was about 4% under the measured density in 32 chalcogenide glasses and films.", "g_per_cm3": 5.11}, "thermal_conductivity": {"method": "Calculated by the harmonic theory of Allen and Feldman, in r²SCAN+rVV10 without spin, by our plane-wave PAW DFT code. That relaxed each cell's atoms again at its volume, to 0.003 eV/Å, and found its force constants by perturbation theory, at 300 eV and Γ. They were interpolated to 4×4×4 wavevectors, with the long-ranged forces of the Born charges. Those forces are left out in cells 2, 3, 5 and 6, where the filled and empty levels at that k-point, which may be a defect's, lie within 0.5 eV, and the levels there are smeared by 0.05 eV. A mode's diffusivity sums its couplings to the others by the heat flux, and we gave that sum's delta function a Gaussian's standard deviation of 0.29 to 0.31 meV, which is four spacings of the lower half of the modes. The modes have Bose–Einstein statistics, and the structure is frozen at every temperature. Anharmonicity, the long free paths of sound waves, any electrons' heat and a film's interfaces are left out.", "known_error": "It usually reads low, and it failed its check on changes. For about 35 chalcogenide glasses and films at room temperature, it gave a median of about 0.75 of the measured value, and 0.6 to 1.15 for eight in ten. Most bulk selenides read about 0.7, as did Ge₂Sb₂Te₅, the best-measured film, while one laboratory's films and two Te-rich glasses mostly read high. It followed the changes among bulk Ge–Ga–Se glasses, but among like tellurides it did worse than assuming none. Other temperatures are unchecked, and many such glasses soften or crystallise below 600 K.", "numerical_tests": "In tests on about ten chalcogenide cells, another k-point moved the value at 300 K by up to 4%, and the recommended 500 eV by about 1% at most. Leaving out the Born charges' forces lowered it by 2 to 6%. VASP's force constants, with our own sum, gave 7% more in one cell. Twice the atoms moved GeSe₂'s by −1 ± 3%.", "cautions": ["Some of these results are doubtful; see the notes after them."], "at_300_k_w_per_m_k": 0.136, "its_standard_error_over_the_cells": 0.003, "by_cell_at_300_k_w_per_m_k": {"1": 0.141, "2": 0.142, "3": 0.139, "4": 0.13, "5": 0.124, "6": 0.142}, "thermal_diffusivity_at_300_k_mm2_per_s": 0.112, "by_temperature_w_per_m_k": {"100 K": 0.129, "150 K": 0.133, "200 K": 0.135, "250 K": 0.136, "300 K": 0.136, "400 K": 0.137, "500 K": 0.137, "600 K": 0.137}, "notes_on_the_results": {"cautions": ["In cells 2, 5 and 6, some interpolated modes away from Γ are imaginary, and are left out."]}}, "minimum_thermal_conductivity": {"method": "Cahill and Pohl's formula, for comparison, with the speeds of sound from Voigt's averages of VASP's r²SCAN+rVV10 elastic constants. For those a learned potential proposed how the ions follow a strain.", "known_error": "It reads high. For about 35 chalcogenides, the value at 300 K was a median 1.3 times the measured one, and 1.1 to 2.1 for eight in ten. Such cells' Young's moduli average about 14% under the measured ones, so the speeds are probably a little low.", "longitudinal_and_transverse_speeds_km_per_s": [2.2, 1.16], "at_300_k_w_per_m_k": 0.24, "at_high_temperature_w_per_m_k": 0.25}, "thermodynamics": {"method": "Our harmonic sums over the same r²SCAN+rVV10 modes of our DFT code, at constant volume.", "known_error": "They weren't checked against measurements. They leave out anharmonicity, expansion, the glass transition and the configurational entropy.", "heat_capacity_j_per_g_k": {"100 K": 0.189, "150 K": 0.215, "200 K": 0.227, "250 K": 0.233, "300 K": 0.237, "400 K": 0.241, "500 K": 0.243, "600 K": 0.244}, "vibrational_entropy_at_300_k_j_per_k_and_mole_of_atoms": 46.5, "zero_point_energy_mev_per_atom": 22.0}, "vibrations": {"method": "Our sums over the same harmonic r²SCAN+rVV10 modes and Allen–Feldman diffusivities of our DFT code, with the cells pooled. A participation ratio is 1 where all atoms share a mode's energy equally.", "known_error": "They weren't checked against measurements. In four cells of various glasses, VASP's wavenumbers agreed within about 5 cm⁻¹ (root mean square). So small a cell describes the lowest band poorly, and overstates a localised mode's participation ratio.", "columns": ["per cent of the modes", "their mean diffusivity in mm²/s", "per cent of the conductivity at 300 K", "their mean participation ratio at Γ", "per cent of the infrared intensity at Γ, by the Born charges of cells 1 and 4"], "by_wavenumber_per_cm": {"0 to 50": [23.0, 0.272, 57.6, 0.44, 7.9], "50 to 100": [30.7, 0.121, 33.9, 0.38, 22.3], "100 to 150": [15.9, 0.037, 5.2, 0.17, 20.9], "150 to 200": [15.8, 0.019, 2.6, 0.11, 10.1], "200 to 250": [5.6, 0.008, 0.4, 0.04, 11.0], "250 to 300": [2.3, 0.003, 0.1, 0.04, 10.7], "300 to 350": [4.3, 0.005, 0.2, 0.04, 12.2], "350 to 400": [2.4, 0.002, 0.0, 0.03, 4.9], "400 to 450": [0.1, 0.0, 0.0, 0.02, 0.0]}}, "run_times": ["r²SCAN+rVV10 relaxation, perturbation theory with a field and Allen–Feldman sums in our DFT code, 2 runs (100 atoms): 1,408 to 1,434 s each on 16 vCPUs (AMD EPYC).", "r²SCAN+rVV10 relaxation, perturbation theory and Allen–Feldman sums in our DFT code, 4 runs (100 atoms): 982 to 1,683 s each on 16 vCPUs (AMD EPYC)."]}